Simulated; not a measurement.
{"formula": "MgNi4O5(O2)2", "space_group": "P2/c", "property": "Bader charges", "method": {"name": "r²SCAN+U (U = 2.4 eV on Ni), with Bader's analysis of the density", "program": "our DFT code", "known_error": "In our tests on over 100 crystals, our DFT code's and VASP's mean charges of an element differed by 0.01 e in the median, and by about 0.3 e at most, in perchlorates, where our DFT code's match a calculation with all the electrons."}, "notes": ["Sites are numbered by element in the order of the structure's list, and are given only where an element's atoms differ by 0.05 e or more.", "A Bader charge is not an oxidation state: in a salt it's usually smaller, and in an alloy it also counts how the atoms share the space.", "Our own script averages the atoms' charges, and gives any maximum of the density on a bond between two like atoms of a non-metal or metalloid to those atoms.", "The remaining notes are on the crystal's structure and ground state.", "In our tests on oxides, the gap in r²SCAN with a U missed measured ones by 0.5 eV on average, and was about as often too wide as too narrow.", "r²SCAN+U can choose the wrong magnetic order, or give one to a crystal that really has none."], "caution": "The crystal's structure or ground state is in some doubt; see the notes after the results.", "values": {"mean_charges_e": {"Mg": 1.78, "Ni": 1.37, "O": -0.81}, "charges_of_unlike_sites_e": {"Ni1": 1.41, "Ni2": 1.33, "O1": -1.15, "O2": -1.16, "O3": -0.32, "O4": -0.42, "O5": -1.16}, "mean_basin_volumes_Å3": {"Mg": 5.1, "Ni": 10.0, "O": 13.7}}, "structure": {"cell": {"a": 7.898, "b": 5.373, "c": 11.303, "beta": 132.33}, "sites": [["Mg", "2e", 0, 0.2253, 0.25], ["Ni", "4g", 0.2081, 0.4841, 0.0436], ["Ni", "4g", 0.359, 0.3994, 0.8445], ["O", "2f", 0.5, 0.5448, 0.25], ["O", "4g", 0.0912, 0.4302, 0.1424], ["O", "4g", 0.1883, 0.1373, 0.967], ["O", "4g", 0.222, 0.115, 0.8675], ["O", "4g", 0.3117, 0.3754, 0.4544]], "relaxed_in": "r²SCAN+U (U = 2.4 eV on Ni)", "starting_structure": "a calculated one from the Alexandria database"}, "ground_state": {"method": "r²SCAN+U", "program": "our DFT code", "energy_above_hull_meV_per_atom": 225, "magnetic_order": "ferromagnetic"}, "notes_on_the_results": {"notes": ["The basins leave out 5% of the cell, where the density is under 0.001 electrons per bohr³.", "The remaining notes are on the crystal's structure and ground state.", "The crystal's relaxation moved far from the starting structure.", "The gap depends on the magnetic order: on the k-points of the final runs in r²SCAN+U, an order with opposed spins at +15.0 meV per Ni has a gap about 0.8 eV wider than the given order's."]}, "run_times": {"this_property": ["Our DFT code, r²SCAN+U single point with Bader charges (28 atoms, 120 k-points, spin-polarised): 79 s on 16 vCPUs (AMD EPYC)."]}}